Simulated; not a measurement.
{"series": "The ions of TaCl3X2, in the gas", "what_changes": "the ligand X", "about": "These values are gathered from the members' own records, and the series may have further members that aren't given here. A pair of members is compared in the methods that have both. The methods disagree on it if two put it in opposite orders, each by more than any stated margin, and it's otherwise too close to tell if one is within that margin. Signs are counted likewise. A percentage is null where the mean size is within the margin. Agreement between methods doesn't show that they're right.", "quantities": [{"quantity": "the vertical ionisation energy, in eV", "methods_and_checks": ["Single points in PySCF, in a triple-zeta basis with diffuse functions (quadruple zeta for CCSD(T)), on ωB97X-D3(BJ) structures, with a shared spin–orbit shift and, unless the value is vertical, zero-point energy. A member may never have been made. The check that follows covers only the members that are marked as within it. On 24 measured vertical ionisation energies of transition metals' compounds (d⁰ and d¹⁰ halides and oxides, metallocenes and two carbonyls), ωB97M-V is off by a mean of 0.22 eV (2.3%), which passes the limit of 5% that was set beforehand, as do its trends."], "members": [{"member": "TaH2Cl3 (X = H)", "ωB97M-V": 10.72, "PBE0-D3(BJ)": 10.45, "r²SCAN-D4": 10.25, "B2GP-PLYP-D3(BJ)": 10.59, "CCSD(T)": 10.69}, {"member": "TaF2Cl3 (X = F)", "ωB97M-V": 12.46, "PBE0-D3(BJ)": 12.01, "r²SCAN-D4": 11.61, "B2GP-PLYP-D3(BJ)": 12.41, "CCSD(T)": 12.48}, {"member": "TaCl3Br2 (X = Br)", "ωB97M-V": 10.71, "PBE0-D3(BJ)": 10.34, "r²SCAN-D4": 10.09, "B2GP-PLYP-D3(BJ)": 10.62, "CCSD(T)": 10.69}, {"member": "TaCl3(OiPr)2 (X = OiPr, isopropoxo)", "ωB97M-V": 10.39, "PBE0-D3(BJ)": 9.94, "r²SCAN-D4": 9.56, "B2GP-PLYP-D3(BJ)": 10.29}], "agreement": {"margin": 0.05, "all methods": {"on_each_member's_sign": {"agree": 4, "disagree": 0}, "on_each_pair's_order": {"agree": 5, "disagree": 0, "too_close_to_tell": 1}}, "PBE0-D3(BJ) against ωB97M-V": {"on_each_member's_sign": {"agree": 4, "disagree": 0}, "on_each_pair's_order": {"agree": 5, "disagree": 0, "too_close_to_tell": 1}, "mean_difference": -0.385, "mean_absolute_difference_as_percent_of_the_mean_size": 3.5, "mean_absolute_difference_in_changes_between_members_as_percent_of_their_mean_size": 10.0}, "r²SCAN-D4 against ωB97M-V": {"on_each_member's_sign": {"agree": 4, "disagree": 0}, "on_each_pair's_order": {"agree": 5, "disagree": 0, "too_close_to_tell": 1}, "mean_difference": -0.693, "mean_absolute_difference_as_percent_of_the_mean_size": 6.3, "mean_absolute_difference_in_changes_between_members_as_percent_of_their_mean_size": 21.7}, "B2GP-PLYP-D3(BJ) against ωB97M-V": {"on_each_member's_sign": {"agree": 4, "disagree": 0}, "on_each_pair's_order": {"agree": 5, "disagree": 0, "too_close_to_tell": 1}, "mean_difference": -0.0925, "mean_absolute_difference_as_percent_of_the_mean_size": 0.8, "mean_absolute_difference_in_changes_between_members_as_percent_of_their_mean_size": 4.0}, "CCSD(T) against ωB97M-V": {"on_each_member's_sign": {"agree": 3, "disagree": 0}, "on_each_pair's_order": {"agree": 2, "disagree": 0, "too_close_to_tell": 1}, "mean_difference": -0.01, "mean_absolute_difference_as_percent_of_the_mean_size": 0.2, "mean_absolute_difference_in_changes_between_members_as_percent_of_their_mean_size": 2.9}}}, {"quantity": "the adiabatic ionisation energy, in eV", "methods_and_checks": ["Single points in PySCF, in a triple-zeta basis with diffuse functions (quadruple zeta for CCSD(T)), on ωB97X-D3(BJ) structures, with a shared spin–orbit shift and, unless the value is vertical, zero-point energy. A member may never have been made. Each ion has the lowest form that any start reached. Other isomers weren't searched for, and may lie lower. The check that follows covers only the members that are marked as within it. On 23 measured adiabatic ionisation energies of transition metals' compounds (small oxides, carbonyls, Cp compounds and three monofluorides), ωB97M-V is off by a mean of 0.22 eV (2.9%), which passes the limit of 5% that was set beforehand, as do its trends."], "members": [{"member": "TaH2Cl3 (X = H)", "note": "TaH2Cl3⁺ has 1 new H–H contact at a bonding distance (0.77 Å). So this value isn't comparable with an intact ion's.", "ωB97M-V": 8.45, "PBE0-D3(BJ)": 8.42, "r²SCAN-D4": 8.39, "B2GP-PLYP-D3(BJ)": 8.4, "CCSD(T)": 8.47}, {"member": "TaF2Cl3 (X = F)", "ωB97M-V": 10.72, "PBE0-D3(BJ)": 10.54, "r²SCAN-D4": 10.51, "B2GP-PLYP-D3(BJ)": 10.7, "CCSD(T)": 10.79}, {"member": "TaCl3Br2 (X = Br)", "note": "TaCl3Br2⁺ has 1 new Br–Br contact at a bonding distance (2.76 Å). So this value isn't comparable with an intact ion's.", "ωB97M-V": 9.5, "PBE0-D3(BJ)": 9.37, "r²SCAN-D4": 9.36, "B2GP-PLYP-D3(BJ)": 9.48, "CCSD(T)": 9.55}, {"member": "TaCl3(OiPr)2 (X = OiPr, isopropoxo)", "ωB97M-V": 9.18, "PBE0-D3(BJ)": 8.97, "r²SCAN-D4": 8.92, "B2GP-PLYP-D3(BJ)": 9.08}], "agreement": {"margin": 0.05, "all methods": {"on_each_member's_sign": {"agree": 4, "disagree": 0}, "on_each_pair's_order": {"agree": 6, "disagree": 0}}, "PBE0-D3(BJ) against ωB97M-V": {"on_each_member's_sign": {"agree": 4, "disagree": 0}, "on_each_pair's_order": {"agree": 6, "disagree": 0}, "mean_difference": -0.138, "mean_absolute_difference_as_percent_of_the_mean_size": 1.5, "mean_absolute_difference_in_changes_between_members_as_percent_of_their_mean_size": 8.3}, "r²SCAN-D4 against ωB97M-V": {"on_each_member's_sign": {"agree": 4, "disagree": 0}, "on_each_pair's_order": {"agree": 6, "disagree": 0}, "mean_difference": -0.167, "mean_absolute_difference_as_percent_of_the_mean_size": 1.8, "mean_absolute_difference_in_changes_between_members_as_percent_of_their_mean_size": 9.4}, "B2GP-PLYP-D3(BJ) against ωB97M-V": {"on_each_member's_sign": {"agree": 4, "disagree": 0}, "on_each_pair's_order": {"agree": 6, "disagree": 0}, "mean_difference": -0.0475, "mean_absolute_difference_as_percent_of_the_mean_size": 0.5, "mean_absolute_difference_in_changes_between_members_as_percent_of_their_mean_size": 3.8}, "CCSD(T) against ωB97M-V": {"on_each_member's_sign": {"agree": 3, "disagree": 0}, "on_each_pair's_order": {"agree": 3, "disagree": 0}, "mean_difference": 0.0467, "mean_absolute_difference_as_percent_of_the_mean_size": 0.5, "mean_absolute_difference_in_changes_between_members_as_percent_of_their_mean_size": 2.2}}}, {"quantity": "the adiabatic electron affinity, in eV", "methods_and_checks": ["Single points in PySCF, in a triple-zeta basis with diffuse functions (quadruple zeta for CCSD(T)), on ωB97X-D3(BJ) structures, with a shared spin–orbit shift and, unless the value is vertical, zero-point energy. A member may never have been made. Each ion has the lowest form that any start reached. Other isomers weren't searched for, and may lie lower. The check that follows covers only the members that are marked as within it. On 36 measured adiabatic electron affinities of transition metals' compounds (mostly oxides and carbonyls, with only two halides), ωB97M-V is off by a mean of 0.20 eV (9.8%), which passes the limit of 12% that was set beforehand, as do its trends."], "members": [{"member": "TaH2Cl3 (X = H)", "ωB97M-V": 1.94, "PBE0-D3(BJ)": 1.77, "r²SCAN-D4": 1.66, "B2GP-PLYP-D3(BJ)": 1.74, "CCSD(T)": 1.83}, {"member": "TaF2Cl3 (X = F)", "ωB97M-V": 2.44, "PBE0-D3(BJ)": 2.25, "r²SCAN-D4": 2.07, "B2GP-PLYP-D3(BJ)": 2.23, "CCSD(T)": 2.34}, {"member": "TaCl3Br2 (X = Br)", "ωB97M-V": 2.85, "PBE0-D3(BJ)": 2.59, "r²SCAN-D4": 2.44, "B2GP-PLYP-D3(BJ)": 2.53, "CCSD(T)": 2.7}, {"member": "TaCl3(OiPr)2 (X = OiPr, isopropoxo)", "ωB97M-V": 1.66, "PBE0-D3(BJ)": 1.44, "r²SCAN-D4": 1.31, "B2GP-PLYP-D3(BJ)": 1.37}], "agreement": {"margin": 0.05, "all methods": {"on_each_member's_sign": {"agree": 4, "disagree": 0}, "on_each_pair's_order": {"agree": 6, "disagree": 0}}, "PBE0-D3(BJ) against ωB97M-V": {"on_each_member's_sign": {"agree": 4, "disagree": 0}, "on_each_pair's_order": {"agree": 6, "disagree": 0}, "mean_difference": -0.21, "mean_absolute_difference_as_percent_of_the_mean_size": 9.4, "mean_absolute_difference_in_changes_between_members_as_percent_of_their_mean_size": 7.4}, "r²SCAN-D4 against ωB97M-V": {"on_each_member's_sign": {"agree": 4, "disagree": 0}, "on_each_pair's_order": {"agree": 6, "disagree": 0}, "mean_difference": -0.353, "mean_absolute_difference_as_percent_of_the_mean_size": 15.9, "mean_absolute_difference_in_changes_between_members_as_percent_of_their_mean_size": 10.1}, "B2GP-PLYP-D3(BJ) against ωB97M-V": {"on_each_member's_sign": {"agree": 4, "disagree": 0}, "on_each_pair's_order": {"agree": 6, "disagree": 0}, "mean_difference": -0.255, "mean_absolute_difference_as_percent_of_the_mean_size": 11.5, "mean_absolute_difference_in_changes_between_members_as_percent_of_their_mean_size": 10.8}, "CCSD(T) against ωB97M-V": {"on_each_member's_sign": {"agree": 3, "disagree": 0}, "on_each_pair's_order": {"agree": 3, "disagree": 0}, "mean_difference": -0.12, "mean_absolute_difference_as_percent_of_the_mean_size": 5.0, "mean_absolute_difference_in_changes_between_members_as_percent_of_their_mean_size": 5.5}}}, {"quantity": "the peak of the total cross section for ionisation by electrons, in Å²", "methods_and_checks": ["The binary-encounter-Bethe (BEB) model, on PySCF's Hartree–Fock orbitals with its threshold moved to DFT's ionisation energy, or on G₀W₀'s levels from ωB97X-D3(BJ). Both have core potentials beyond Ne. On 1 measured peak cross section of a transition metal's compound, BEB on Hartree–Fock's levels is off by 0.30 Å² (2.0%), but that is too few to judge."], "members": [{"member": "TaH2Cl3 (X = H)", "BEB on Hartree–Fock's levels": 13.6, "BEB on G₀W₀'s levels": 15.5}, {"member": "TaF2Cl3 (X = F)", "BEB on Hartree–Fock's levels": 13.5, "BEB on G₀W₀'s levels": 15.6}, {"member": "TaCl3Br2 (X = Br)", "BEB on Hartree–Fock's levels": 19.7, "BEB on G₀W₀'s levels": 22.9}, {"member": "TaCl3(OiPr)2 (X = OiPr, isopropoxo)", "BEB on Hartree–Fock's levels": 30.2, "BEB on G₀W₀'s levels": 35.2}], "agreement": {"BEB on G₀W₀'s levels against BEB on Hartree–Fock's levels": {"on_each_member's_sign": {"agree": 4, "disagree": 0}, "on_each_pair's_order": {"agree": 5, "disagree": 1}, "mean_difference": 3.05, "mean_absolute_difference_as_percent_of_the_mean_size": 15.8, "mean_absolute_difference_in_changes_between_members_as_percent_of_their_mean_size": 18.5}}}, {"quantity": "the mean static electronic polarisability, in Å³", "methods_and_checks": ["ωB97M-V without its VV10 term, in PySCF, with all electrons in x2c-TZVPPall and diffuse functions. The polarisability is the electronic part alone, from the dipole in small static fields. The check that follows covers only the members that are marked as within it. On 16 measured polarisabilities (of hydrides, halides, three metallocenes and OsO4), ωB97M-V is off by a mean of 0.31 Å³ (3.6%), which passes the limit of 6% that was set beforehand, as do its trends."], "members": [{"member": "TaH2Cl3 (X = H)", "ωB97M-V": 13.2}, {"member": "TaF2Cl3 (X = F)", "ωB97M-V": 12.6}, {"member": "TaCl3Br2 (X = Br)", "ωB97M-V": 19.5}, {"member": "TaCl3(OiPr)2 (X = OiPr, isopropoxo)", "ωB97M-V": 25.5}]}]}